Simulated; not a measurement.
{"formula": "Ag2AlAsSe4", "space_group": "I-4", "property": "surface energy and band edges", "of": {"face": "(1 0 1)", "terminations": ["Ag, with Se at 0.79 Å and Ag at 1.33 Å beneath it as cut", "Se, with As at 0.53 Å beneath it as cut"]}, "method": {"name": "r²SCAN+rVV10 on a slab", "program": "dft"}, "notes": ["The cut breaks 7.7 Ag–Se (2.63 to 2.65 Å) and 2.6 As–Se (2.60 Å) bonds per nm², for the two new faces together.", "The slab's two sides differ, so its energy and stress are their means, and any pair of numbers is in the order of the terminations.", "The slab is bare and stoichiometric. A learned potential (PET-OMat) chose its cut and starting positions, from which r²SCAN+rVV10 relaxed it, with its middle held.", "The remaining notes are on the crystal's structure and ground state.", "r²SCAN+rVV10 puts Cu's and Ag's filled d levels too high, so such a compound's gap is typically 0.6 to 1.1 eV too narrow, and can close."], "caution": "Some of these results are doubtful; see the notes after them.", "values": {"mean_surface_energy_J_per_m2": null, "ionisation_energy_eV": null, "electron_affinity_eV": null}, "structure": {"cell": {"a": 6.054, "c": 11.308}, "sites": [["Ag", "2a", 0, 0, 0], ["Ag", "2c", 0, 0.5, 0.25], ["Al", "2b", 0, 0, 0.5], ["As", "2d", 0, 0.5, 0.75], ["Se", "8g", 0.2304, 0.2342, 0.618]], "relaxed_in": "r²SCAN+rVV10", "starting_structure": "a calculated one from the Alexandria database", "slab": {"atoms": 24, "thickness_A": 16.0, "surface_cell": {"a": 6.05, "b": 7.09, "gamma": 115.3}}}, "ground_state": {"method": "r²SCAN+rVV10", "program": "dft", "energy_above_hull_meV_per_atom": 127, "magnetic_order": "none"}, "notes_on_the_results": {"notes": ["More than 3.5 Å below the face, neighbouring atoms move 0.5 Å against each other as the slab relaxes, so it may no longer be a piece of this crystal. So its figures are unreliable, and none is given as a value."], "on_the_method": {"known_error": "None applies, since it gives no value."}}, "run_times": {"this_property": ["The learned potential PET-OMat, first guess at the structure, which DFT may not use (8 atoms): 8 s on 4 vCPUs (AMD EPYC).", "The learned potential PET-OMat, screening and relaxations of candidate slabs, 3 runs (at most 128 atoms): from 81 s (1 face) to 5.9 min (14 faces) on 16 vCPUs (Intel Xeon), summing to 9.1 min.", "r²SCAN+rVV10 single point, 11 runs: from 13 s (24 atoms, 9 k-points, cell with vacuum) to 5.4 min (96 atoms, 27 k-points, cell with vacuum) on 16 vCPUs, summing to 11 min.", "r²SCAN+rVV10 single point, 5 runs: from 21 s (8 atoms, 54 k-points) to 63 s (16 atoms, 32 k-points) on 4 vCPUs (Intel Xeon), summing to 3.4 min.", "r²SCAN+rVV10 relaxation in a fixed cell, 5 runs (cell with vacuum): from 20 s (24 atoms, 9 k-points, 7 steps) to 2.5 min (48 atoms, 6 k-points, 24 steps) on 16 vCPUs (AMD EPYC), summing to 5.5 min.", "r²SCAN+rVV10 single point with band energies, 2 runs (cell with vacuum): 66 s (48 atoms, 8 k-points, bands at 17 k-points) and 84 s (40 atoms, 9 k-points, bands at 20 k-points) on 16 vCPUs.", "r²SCAN+rVV10 single point with band energies, 2 runs (8 atoms, bands at 1 k-point): 14 s (32 k-points) and 17 s (75 k-points) on 4 vCPUs (Intel Xeon).", "HSE06 single point with band energies (8 atoms, 75 k-points, bands at 9 k-points): 25 s on 16 vCPUs (AMD EPYC).", "HSE06 single point (24 atoms, 4 k-points, cell with vacuum): 30 s on 16 vCPUs (AMD EPYC).", "Together these used 8.1 vCPU-hours.", "These runs were for 4 cuts of its faces together."]}}